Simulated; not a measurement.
{"formula": "CeB6", "space_group": "Pm-3m", "property": "the elastic constants, and the bulk, shear and Young's moduli", "method": {"name": "small strains, starting from the crystal as relaxed in revTPSS", "program": "VASP 6.6.1", "run_in": "revTPSS", "as_run": ["VASP strained the relaxed crystal, in revTPSS."], "in_general": "The cell is strained slightly along each independent direction, its atoms are relaxed, and the elastic constants are read from the stresses, in the ground state's own method and magnetic order. The moduli are Hill's means for a dense polycrystal at 0 K. They say how a perfect crystal gives at first, and nothing of when it yields or breaks. Our DFT code, VASP or ABINIT gives the forces and stresses, and our own scripts fit the constants to them. Outside our DFT code they also relax the atoms, and they correct VASP's stress for its cutoff."}, "notes": ["VASP strained the relaxed crystal, in revTPSS."], "caution": "Some of these results are doubtful; see the notes after them.", "structure": {"cell": {"a": 4.098}, "sites": [["Ce", "1a", 0, 0, 0], ["B", "6f", 0.1982, 0.5, 0.5]], "relaxed_in": "revTPSS", "starting_structure": "a measured one from the Crystallography Open Database"}, "values": {"bulk_modulus_in_GPa": null, "shear_modulus_in_GPa": null, "Young's_modulus_in_GPa": null}, "notes_on_the_results": {"notes": ["Stiffness: no reliable result. A strained cell lies 0.6 meV per atom lower than it would if its stress were linear in the strain, so the stresses give no reliable elastic constants. That can happen where a strain lets an open shell's orbitals or spins settle into another state, or where the crystal is near an instability.", "A linear fit to the stresses all the same gives, in GPa, C₁₁ = 495, C₁₂ = 13.1, C₄₄ = 78.9 (atoms relaxed under strains of about 2%, averaged over magnetic domains). Hill's mean of those gives a bulk modulus of 174 GPa and a shear modulus of 126 GPa. These numbers may be far off, and don't count as results."]}, "run_times": {"this_calculation": ["The learned potential PET-OMat, finite-difference Hessian to precondition DFT's relaxation, 5 runs (14 atoms): 12 to 13 s each on 4 vCPUs (AMD EPYC), summing to 61 s.", "VASP, revTPSS relaxation in a fixed cell for the elastic constants, 4 runs (14 atoms, 1,372 k-points, spin-polarised): from 17 min (3 steps) to 9.6 h (8 steps) on 32 vCPUs, summing to 13 h.", "VASP, revTPSS relaxation in a fixed cell for the elastic constants (14 atoms, 1,372 k-points, spin-polarised, 2 steps): 16 min on 16 vCPUs (AMD EPYC).", "Together these used 434 vCPU-hours."]}}